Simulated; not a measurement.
{"formula": "Au8Sn2Ge", "space_group": "C2/m", "property": "relaxed structure and formation energy", "method": {"name": "r²SCAN", "program": "dft", "known_error": "On alloys and other crystals with few anions or none in our tests, it missed measured formation enthalpies by 0.05 eV per atom and volumes by 1.5% on average. Its competing phases and elements may have used any of our builds. Put on one zero, their energies agreed within 0.13 meV per atom in nine of ten, but about one magnetic run in fifty ended in another state."}, "notes": ["The values with spin–orbit coupling rest on a further run, with no atom moved. All the others leave it out.", "The hull is built from a list of measured and predicted phases of these elements, in the same method. Most of those were relaxed by a learned potential and then loosely by DFT, which in a few left the potential's cell as it was.", "In our tests the cohesive energies of 22 transition metals missed by 0.4 eV per atom on average, and a compound carries its elements' errors in proportion.", "The states at the Fermi level are averaged over about 0.1 eV.", "A label such as Au1 counts that element's sites, in the structure's order.", "The formation energy is relative to fcc Au, grey Sn and diamond Ge.", "Our list of phases has no other structure of this formula, so none was compared.", "r²SCAN puts grey tin, the reference for Sn, about 0.1 eV per atom too far below white tin, the metal (against the real difference in Mehl et al., arXiv:2010.07168). So a metal's formation energy can be about 0.1 eV too high for each Sn atom, as our fit to measured intermetallics also finds, with a wide scatter. That changes its energy above the hull only where elemental Sn is a competing phase."], "caution": "Some of these results are doubtful; see the notes after them.", "structure": {"cell": {"a": 20.042, "b": 5.514, "c": 4.151, "beta": 99.67}, "sites": [["Au", "4i", 0.0803, 0, 0.5714], ["Au", "4i", 0.4541, 0, 0.2222], ["Au", "8j", 0.1558, 0.247, 0.149], ["Sn", "4i", 0.2811, 0, 0.2989], ["Ge", "2a", 0, 0, 0]], "relaxed_in": "r²SCAN", "before_relaxation": {"source": "a calculated one from the Alexandria database", "space_group": "C2/m", "cell": {"a": 16.829, "b": 5.423, "c": 5.095, "beta": 99.93}, "sites": [["Au", "4i", 0.0874, 0, 0.6134], ["Au", "4i", 0.4702, 0, 0.2376], ["Au", "8j", 0.1502, 0.2509, 0.183], ["Sn", "4i", 0.3041, 0, 0.3041], ["Ge", "2a", 0, 0, 0]]}}, "values": {"formation_energy_eV_per_atom": 0.055, "energy_above_hull_meV_per_atom": 102, "cohesive_energy_eV_per_atom": 3.38, "band_gap_eV": 0.0, "states_at_fermi_level_per_eV_per_atom": 0.32, "unenhanced_sommerfeld_coefficient_mJ_per_K2_per_mol_of_atoms": 0.76, "density_g_per_cm3": 13.85, "volume_Å3_per_atom": 20.56, "magnetic_order": "none", "formation_energy_with_spin_orbit_eV_per_atom": 0.056, "band_gap_with_spin_orbit_eV": 0.0, "states_at_fermi_level_with_spin_orbit_per_eV_per_atom": 0.34, "dimensions_of_bonding": 3, "is_polar": false, "nearest_neighbours_Å": {"Au–Ge": 2.59, "Au–Au": 2.7, "Au–Sn": 2.79}, "neighbours": {"Au1": "2 Ge at 2.59 and 2.63 Å and 7 Au at 2.85 to 3.17 Å", "Au2": "6 Au at 2.70 to 3.00 Å and 2 Ge at 3.10 Å", "Au3": "5 Au at 2.72 to 2.95 Å and 3 Sn (1 at 2.79, 1 at 2.80 and 1 at 2.83 Å)", "Sn": "6 Au (2 at 2.79, 2 at 2.80 and 2 at 2.83 Å) and 2 Sn at 3.56 Å [1 more Au at 3.53 Å]", "Ge": "8 Au (2 at 2.59, 2 at 2.63 and 4 at 3.10 Å)"}, "lowest_mixture_of_other_formulas": [{"formula": "Au", "share_of_atoms": 0.545}, {"formula": "AuSn", "space_group": "P6_3/mmc", "share_of_atoms": 0.364, "formation_energy_eV_per_atom": -0.13, "structure_is_from": "the Materials Project"}, {"formula": "Ge", "share_of_atoms": 0.091}], "energy_above_that_mixture_meV_per_atom": 102}, "notes_on_the_results": {"notes": ["DFT reaches this structure both by itself and after a learned potential has taken the relaxation's first steps. No distortion of lower symmetry was looked for, except any that an order of spins or orbitals brings, so the crystal may be unstable against one.", "The crystal's relaxation moved far from the starting structure.", "No lower state came from starting with parallel spins."]}, "run_times": {"relaxation_and_ground_state": ["The learned potential PET-MAD, first guess at the structure, which DFT may not use (11 atoms): 11 s on 4 vCPUs (AMD EPYC).", "r²SCAN single point, 3 runs (11 atoms): from 27 s to 30 s (both of those: 48 k-points, spin-polarised) on 4 vCPUs (Intel Xeon), summing to 84 s.", "r²SCAN single point, 3 runs (11 atoms): from 15 s (160 k-points, spin-polarised, light settings) to 25 s (405 k-points) on 16 vCPUs (Intel Xeon), summing to 64 s.", "r²SCAN relaxation, 6 runs (11 atoms): from 10 s (75 k-points, 4 steps) to 56 s (192 k-points, 14 steps) on 16 vCPUs (Intel Xeon), summing to 3.5 min.", "r²SCAN single point with band energies (11 atoms, 200 k-points, bands at 268 k-points): 31 s on 16 vCPUs (Intel Xeon).", "r²SCAN single point with density of states (11 atoms, 90 k-points, 720-point k-mesh for the density of states): 23 s on 16 vCPUs (Intel Xeon).", "r²SCAN+SOC single point with density of states (11 atoms, 90 k-points, 720-point k-mesh for the density of states): 2.1 min on 16 vCPUs (Intel Xeon).", "Together these used 2.1 vCPU-hours."]}}